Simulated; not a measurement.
{"formula": "YAgUS4", "space_group": "Imma", "property": "electric field gradients and quadrupole couplings", "method": {"name": "r²SCAN+rVV10", "program": "dft", "known_error": "In our tests on 74 crystals, none a known magnet or with a U, 83 quadrupole couplings lay typically 10% from the measured ones, but small ones can be far off, and in four salts with nearly degenerate d orbitals Fe's Mössbauer splittings were mostly 1.6 to 3 times too large."}, "notes": ["The gradients are for atoms at rest. Vzz is the tensor's principal value of largest size. A coupling is the size of eQVzz/h, for the isotope's tabulated quadrupole moment Q (Stone, IAEA, INDC(NDS)-0833, 2021). A site's number counts its element's sites in the structure's order.", "Spin–orbit coupling is left out, which can move the gradients at and beside U. In our tests it moved some heavy elements' by next to nothing, and Bi's in Bi₂Se₃ by over half.", "The gradients are those of the magnetic state, whose order, uneven filling of the orbitals or slight distortion can give a site a gradient or an asymmetry that the structure's symmetry forbids. Where it makes a site's atoms differ, the largest is given. An NQR line leaves out the hyperfine field of that order, which would split it.", "The remaining notes are on the crystal's structure and ground state.", "A partly filled 5f shell has several states in r²SCAN, and a calculation can end in one that is up to 0.1 eV per atom above the lowest, with another gap and another ranking of the magnetic orders.", "The ground state's moments on uranium are the spins alone, without the orbital moments that spin–orbit coupling brings. The real moments on uranium, and their order, may be quite different, or they may vanish.", "r²SCAN puts the filled 5f levels of uranium too high and the empty ones too low, which can close a gap, and then makes its magnetic order unreliable.", "r²SCAN+rVV10 can give a metal moments that are too large, or that the real one lacks, and can choose the wrong order."], "caution": "Some of these results are doubtful; see the notes after them.", "values": {"sites": {"Ag": {"Vzz_1e21_V_per_m2": -1.13, "asymmetry": 0.87}, "Y": {"Vzz_1e21_V_per_m2": 1.6, "asymmetry": 0.49}, "U": {"Vzz_1e21_V_per_m2": null}, "S1": {"Vzz_1e21_V_per_m2": 3.22, "asymmetry": 0.16, "Vzz_axis": "towards a neighbouring Ag", "isotope": "33S", "quadrupole_coupling_size_MHz": 5.41, "highest_NQR_line_MHz": 2.72}, "S2": {"Vzz_1e21_V_per_m2": 2.83, "asymmetry": 0.28, "Vzz_axis": "towards a neighbouring Ag", "isotope": "33S", "quadrupole_coupling_size_MHz": 4.75, "highest_NQR_line_MHz": 2.4}}}, "structure": {"cell": {"a": 7.819, "b": 8.082, "c": 11.168}, "sites": [["Ag", "4e", 0, 0.25, 0.6326], ["Y", "4c", 0.25, 0.25, 0.25], ["U", "4a", 0, 0, 0], ["S", "8h", 0, 0.0153, 0.2408], ["S", "8i", 0.2332, 0.25, 0.0054]], "relaxed_in": "r²SCAN+rVV10", "starting_structure": "a calculated one from the Alexandria database"}, "ground_state": {"method": "r²SCAN+rVV10", "program": "dft", "energy_above_hull_meV_per_atom": 37, "magnetic_order": "ferromagnetic", "kind_of_order_is_decided_in_this_method": false}, "notes_on_the_results": {"notes": ["In 10²¹ V/m², Vzz comes out as −9.09 (asymmetry 0.07) at U. That isn't given as a value, since the f shell may be partly filled, and this calculation can't be relied on for which of its orbitals are filled.", "By Löwdin's projections, S1's p orbital along the axis of Vzz holds 1.57 electrons, and the two across it 1.59 each on average; S2's p orbital along the axis of Vzz holds 1.55 electrons, and the two across it 1.55 each on average. These counts move charge from anions to cations, so they compare only between sites with like neighbours, and to about 0.03 electron. In our tests an imbalance of under 0.2 electron followed the gradient poorly.", "At Ag and Y, a coarser mesh of k-points may change the gradient by up to a quarter, or by 0.04 × 10²¹ V/m² where it is small.", "Where the asymmetry is near 1, Vzz's sign and axis say little.", "The remaining notes are on the crystal's structure and ground state.", "The magnetic order is undecided, since the lowest states are too close to rank with confidence.", "The ground state's bands, in r²SCAN+rVV10, touch or overlap only slightly, and that functional can close a real gap."]}, "run_times": {"this_property": ["r²SCAN+rVV10 single point with electric field gradients, 2 runs (14 atoms, spin-polarised): 99 s (288 k-points) and 1.7 min (8×8×8 k-mesh) on 16 vCPUs.", "r²SCAN+rVV10 single point (14 atoms, 360 k-points, spin-polarised): 73 s on 16 vCPUs (AMD EPYC).", "Together these used 74 vCPU-minutes."]}}